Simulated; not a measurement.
{"formula": "Zr3VPt12", "space_group": "P4/mmm", "property": "magnetic ground state among collinear orders", "method": {"name": "r²SCAN", "program": "dft", "known_error": "On metals of V to Ni other than oxides and halides in our tests, it told rightly whether a magnet has a net moment or is an antiferromagnet in 82 of 96, made strong magnets' net moments 14% too large on average, and gave moments to 13 of 22 that have no magnetic order. Its competing phases and elements may have used any of our builds. Put on one zero, their energies agreed within 0.13 meV per atom in nine of ten, but about one magnetic run in fifty ended in another state."}, "notes": ["The moments are spins alone, and a site's is that within a sphere whose radius is about 0.4 of its atom's shortest bond.", "A label such as Pt2 counts that element's sites, in the structure's order.", "The values with spin–orbit coupling rest on a further run, with no atom moved and the spins started along c. All the others leave it out.", "Plain r²SCAN's moments in the antiferromagnetic metals that we tested were about right where the measured ones are large, but 1 to 2 μB too high where those are about 2 μB or less. Plain r²SCAN also gives moments, small or large, to many metals that have no magnetic order."], "caution": "Some of these results are doubtful; see the notes after them.", "structure": {"cell": {"a": 3.998, "c": 15.962}, "sites": [["Zr", "1a", 0, 0, 0], ["Zr", "2g", 0, 0, 0.2547], ["V", "1b", 0, 0, 0.5], ["Pt", "1c", 0.5, 0.5, 0], ["Pt", "1d", 0.5, 0.5, 0.5], ["Pt", "2h", 0.5, 0.5, 0.2525], ["Pt", "4i", 0, 0.5, 0.1263], ["Pt", "4i", 0, 0.5, 0.3792]], "relaxed_in": "r²SCAN", "starting_structure": "a calculated one from the Alexandria database"}, "values": {"magnetic_order": "antiferromagnetic", "kind_of_order_is_decided_in_this_method": false, "net_moment_μB_per_formula_unit": 0.0, "site_moments_μB": {"V": [1.79, -1.79], "Pt2": [0.05, -0.05]}, "with_spin_orbit": {"sizes_of_spin_moments_μB": {"V": 1.77}}, "without_it_on_the_same_k_points": {"sizes_of_spin_moments_μB": {"V": 1.78}}, "list_of_orders": [{"order": "parallel spins", "energy_meV_per_magnetic_atom": 0}, {"order": "the ground state's order (spins opposed in none of the V–V pairs at 4.00 Å and all at 15.96 Å)", "energy_meV_per_magnetic_atom": 0.9}, {"order": "spins opposed in 1/4 of the V–V pairs at 4.00 Å and none at 15.96 Å", "energy_meV_per_magnetic_atom": 24}, {"order": "spins opposed in half of the V–V pairs at 4.00 Å and all at 15.96 Å", "energy_meV_per_magnetic_atom": 47}, {"order": "spins opposed in all of the V–V pairs at 4.00 Å and none at 15.96 Å", "energy_meV_per_magnetic_atom": 50}]}, "ground_state": {"method": "r²SCAN", "program": "dft", "energy_above_hull_meV_per_atom": 15}, "notes_on_the_results": {"notes": ["By their coarse meshes of k-points, the list's energies can be several meV off.", "The magnetic order is undecided, since the lowest states are too close to rank with confidence. One of them has a net moment of 1.7 μB per formula unit, and the values are for another. Spins are parallel out to 14.41 Å, and opposed in all of the V–V pairs at 15.96 Å and in none at 15.99 Å. The spins form alternating (001) layers, 16.0 Å apart.", "This is the lowest state found from eight collinear starts. The list's distances and energies, per V, are from rougher runs with fewer k-points, on the structure relaxed from parallel spins. With the full k-points, and relaxed only where that promised a gain, this state lies 0.5 meV per V below parallel spins. Relaxing this order promised next to no gain, so its structure is the one to which the parallel start relaxed. The list leaves out further states, from +47 up."]}}